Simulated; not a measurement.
{"formula": "TiO2", "space_group": "P4_2/mnm", "property": "relaxed structure and ground state", "method": {"name": "vdW-DF2", "program": "VASP 6.6.1", "in_general": "The crystal is relaxed with density functional theory in VASP, a plane-wave PAW code, using vdW-DF2, a nonlocal van der Waals functional, with spin. DFT starts from a learned potential's guess (PET-MAD or PET-OMat) where that lies near the starting structure, and from the starting structure too where the guess goes far. A few collinear magnetic orders are tried wherever a moment survives, and the relaxation keeps the starting symmetry unless such an order lowers it. All this is at 0 K, for perfectly ordered crystals, without zero-point energy, spin–orbit coupling or a Hubbard U. VASP gives the energies, forces and stresses, and our own optimiser moves the atoms and the cell, with the stress corrected for the finite cutoff."}, "structure": {"cell": {"a": 4.699, "c": 3.01}, "sites": [["Ti", "2a", 0, 0, 0], ["O", "4f", 0.305, 0.305, 0]], "relaxed_in": "vdW-DF2", "starting_structure": "a measured one from the Crystallography Open Database", "before_relaxation": {"space_group": "P4_2/mnm", "cell": {"a": 4.592, "c": 2.957}, "sites": [["Ti", "2a", 0, 0, 0], ["O", "4f", 0.305, 0.305, 0]]}}, "values": {"volume_Å3_per_atom": 11.07, "density_g_per_cm3": 3.99, "formation_energy_eV_per_atom": -3.358, "band_gap_eV": 1.73, "least_direct_gap_eV": 1.73, "magnetic_order": "none"}, "measured": ["Measured at 300 K: a = 4.592 Å and c = 2.957 Å (Swope et al., American Mineralogist 80, 448, 1995; COD 9001681). The relaxed volume is 6.6% larger. In the measured cell, the relaxed fractional coordinates put every atom within 0.01 Å of its measured place."], "notes_on_the_results": {"notes": ["Relaxed TiO₂: space group P4_2/mnm, 6 atoms in the primitive cell, 11.07 Å³ per atom, 3.99 g/cm³", "Neighbours: Ti has 6 O (4 at 1.99 and 2 at 2.03 Å) [TiO₆ octahedron, angles 81 to 99°]. O has 3 Ti (2 at 1.99 and 1 at 2.03 Å). The shortest Ti–Ti distance is 3.01 Å.", "Formation energy: −3.358 eV per atom, from hcp Ti (space group P6_3/mmc) and O₂ molecules.", "Magnetism: no moments survive from a start with parallel spins.", "Band gap (vdW-DF2): 1.73 eV, direct, at Γ."]}, "run_times": {"this_calculation": ["VASP, vdW-DF2 single point, 2 runs (6 atoms): 32 s (300 k-points) and 41 s (72 k-points, spin-polarised, light settings) on 16 vCPUs (AMD EPYC).", "The learned potential PET-OMat, finite-difference Hessian to precondition DFT's relaxation (6 atoms): 9 s on 4 vCPUs (AMD EPYC).", "VASP, vdW-DF2 relaxation (6 atoms, 72 k-points, 4 steps): 53 s on 16 vCPUs (Intel Xeon).", "VASP, vdW-DF2 single point with band energies (6 atoms, 128 k-points, bands at 139 k-points): 42 s on 16 vCPUs (AMD EPYC).", "Together these used 45 vCPU-minutes."]}}